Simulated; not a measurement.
{"formula": "Ca4Co3C5", "space_group": "P-1", "property": "orbital make-up of the electronic states", "method": {"name": "r²SCAN, with Löwdin's projections of the states", "program": "our DFT code", "known_error": "In our tests on 61 crystals, our DFT code and VASP agreed within 0.05 eV on a centre and 1 point on a share nine times in ten, but another choice of orbitals often changes a share by 10 to 60% of itself, and typically moves a centre by 0.1 eV, or by 0.3 for an early metal's d and 0.7 for a metal's p."}, "notes": ["Our DFT code projects the states on free atoms' orbitals, made orthogonal by Löwdin's method, and our own script averages over energy, so counts and shares are approximate.", "A shell's centre is the mean energy of the middle 80% of its filled states, over all its element's atoms, and its marks are the means around their 10% and 90% points. Its count includes its share of the bonds, so a formally empty shell has one too.", "Energies are from the valence-band top, and states are counted down to −12 eV, or −17 for C 2p. A shell may have gaps between its marks, so its centre is a mean and needn't be a level. Weight in a distant band can pull a mark far out, and the centre too.", "The shares of the highest filled and the lowest empty state are means over any states that are degenerate with them. Those within 0.3 eV can differ, since a flatter band nearby can outweigh that state.", "The rest of the states lies in shells that aren't named, such as most elements' outer s, or in no orbital, as between the atoms. Most metals' empty p shells aren't projected on, so their neighbours' counts and shares take in part of that weight.", "The empty d shell of Ca is projected on for the shares, and not for the counts.", "The d shell of Ca is wide enough to take in part of the neighbours' states, so its weight in the filled states can be too high.", "The remaining notes are on the crystal's structure and ground state.", "r²SCAN puts the magnetic metals Cr, Fe and Co too low in energy beside many of their compounds, so one that has been made can seem unstable, most of all where that element is among its competing phases.", "In an intermetallic compound, boride, carbide or silicide of a transition metal, the gap in r²SCAN can be too wide as well as too narrow.", "r²SCAN can choose the wrong magnetic order, or give one to a crystal that really has none."], "caution": "The crystal's structure or ground state is in some doubt; see the notes after the results.", "values": {"filled_shells": {"Co 3d": {"electrons_per_atom": 7.8, "centre_eV": -2.03, "lower_mark_eV": -4.4, "upper_mark_eV": -0.7}, "C 2p": {"electrons_per_atom": 3.5, "centre_eV": -4.44, "lower_mark_eV": -8.4, "upper_mark_eV": -1.6}}, "shares_within_0.3_eV_of_the_valence_band_top_percent": {"Co 3d": 46, "C 2p": 21, "Ca 3d": 16, "the rest": 17}, "shares_within_0.3_eV_of_the_conduction_band_bottom_percent": {"Co 3d": 50, "Ca 3d": 21, "C 2p": 18, "the rest": 11}, "shares_of_the_highest_filled_state_percent": {"Co 3d": 30, "C 2p": 24, "Ca 3d": 18, "the rest": 28}, "shares_of_the_lowest_empty_state_percent": {"Co 3d": 36, "Ca 3d": 24, "C 2p": 18, "the rest": 22}}, "structure": {"cell": {"a": 3.724, "b": 5.867, "c": 9.431, "alpha": 97.84, "beta": 99.41, "gamma": 108.14}, "sites": [["Ca", "2i", 0.3122, 0.1978, 0.4026], ["Ca", "2i", 0.442, 0.6788, 0.165], ["Co", "1a", 0, 0, 0], ["Co", "2i", 0.2533, 0.7559, 0.8389], ["C", "1d", 0.5, 0, 0], ["C", "2i", 0.0664, 0.7339, 0.3878], ["C", "2i", 0.0773, 0.4856, 0.6916]], "relaxed_in": "r²SCAN", "starting_structure": "a calculated one, made by putting other elements into a structure from the Materials Project or the Crystallography Open Database and relaxing it with the learned potential PET-OMat"}, "ground_state": {"method": "r²SCAN", "program": "our DFT code", "energy_above_hull_meV_per_atom": 60, "magnetic_order": "antiferromagnetic"}, "notes_on_the_results": {"notes": ["The remaining notes are on the crystal's structure and ground state.", "The crystal's relaxation began in space group C2/m with 12 atoms in the primitive cell, and didn't keep that symmetry.", "Against the structure on which the magnetic orders were first compared, the lowest one's relaxation strains the crystal by up to 2.3% and shifts atoms by up to 0.17 Å."]}, "run_times": {"this_property": ["Our DFT code, r²SCAN single point with density of states, 2 runs (24 atoms, 96 k-points, 480-point k-mesh for the density of states, spin-polarised): 2.1 to 2.4 min each on 16 vCPUs (AMD EPYC).", "Of these, the runs added for the analysis of the shells (methods run: r²SCAN) used 34 vCPU-minutes.", "Of these, the runs added for the analysis of the band edges (methods run: r²SCAN) used 38 vCPU-minutes.", "A calculation may also rest on runs that weren't added for it."]}}